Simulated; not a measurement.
{"formula": "Pb3O2(SeO3)", "space_group": "Cmc2_1", "property": "Seebeck coefficient against doping and temperature", "of": {"carriers": "holes"}, "method": {"name": "Boltzmann equation at a constant relaxation time, on r²SCAN's bands with spin–orbit coupling and without rVV10", "program": "The DFT code and BoltzTraP2 26.3.1", "known_error": "In our only tests with gaps over 1 eV in r²SCAN, on three oxides and TiCoSb, whose gaps reach 2.2 eV, it fell short of all 14 measured coefficients, typically by a third."}, "notes": ["BoltzTraP2 interpolated the bands from 163 k-points that symmetry leaves distinct, and misses further points near the edges by about 1 meV.", "Each mass is that of one parabolic band with as many holes and the same conductivity or Seebeck coefficient.", "The values without an axis are for grains of all orientations side by side.", "While one sign of carrier conducts, the coefficient depends on how the relaxation time changes with energy, and not on its length. The second set of values has scattering in proportion to the density of states, which in doped crystals missed measurements by more, nearly always falling short, and sometimes had the wrong sign.", "The highest power factor is sought among the dopings of 10¹⁷ to 10²¹ per cm³ that give the coefficient the carriers' own sign, and leave the Fermi level within 0.5 eV of the gap.", "Doping only moves the Fermi level in the static crystal's bands, which is crude at 10²¹ per cm³. Phonon drag and polarons are left out, and whether the crystal can be so doped or so heated isn't calculated.", "The remaining notes are on the crystal's structure and ground state.", "The gap in r²SCAN+rVV10 is typically 20 to 30% too narrow, by our tests.", "With spin–orbit coupling a gap in r²SCAN+rVV10 is usually too narrow, so it needn't be nearer the real one than the gap without."], "values": {"net_doping_per_cm3": [1e+18, 1e+19, 1e+20, 1e+21], "seebeck_coefficient_microvolt_per_K": {"300 K": [615, 418, 230, 89], "600 K": [713, 515, 319, 137], "900 K": [757, 558, 361, 168]}, "seebeck_coefficient_with_scattering_by_density_of_states_microvolt_per_K": {"300 K": [536, 340, 158, 44], "600 K": [650, 452, 260, 105], "900 K": [715, 517, 321, 146]}, "seebeck_coefficient_by_axis_microvolt_per_K": {"a": {"300 K": [654, 456, 267, 116], "600 K": [744, 545, 348, 153], "900 K": [772, 574, 375, 174]}, "b": {"300 K": [597, 400, 209, 53], "600 K": [677, 479, 282, 96], "900 K": [715, 516, 318, 123]}, "c": {"300 K": [640, 444, 268, 140], "600 K": [777, 579, 383, 193], "900 K": [821, 623, 425, 227]}}, "conductivity_over_relaxation_time_1e18_per_ohm_m_s": {"300 K": [0.014, 0.14, 1.3, 10], "600 K": [0.011, 0.11, 1.1, 9.2], "900 K": [0.0092, 0.092, 0.91, 8.2]}, "conductivity_over_relaxation_time_by_axis_1e18_per_ohm_m_s": {"a": {"300 K": [0.0098, 0.098, 1.0, 11], "600 K": [0.01, 0.1, 1.0, 10], "900 K": [0.0097, 0.097, 0.96, 9.3]}, "b": {"300 K": [0.028, 0.28, 2.6, 15], "600 K": [0.018, 0.17, 1.7, 12], "900 K": [0.012, 0.12, 1.2, 9.2]}, "c": {"300 K": [0.0042, 0.042, 0.4, 5.0], "600 K": [0.0049, 0.049, 0.5, 5.6], "900 K": [0.0056, 0.056, 0.56, 6.0]}}, "fermi_level_below_the_valence_band_top_eV": {"300 K": [-0.12, -0.06, 0.01, 0.11], "600 K": [-0.3, -0.18, -0.06, 0.09], "900 K": [-0.51, -0.33, -0.15, 0.06]}, "conductivity_mass_in_electron_masses": {"300 K": [2.0, 2.0, 2.1, 2.7], "600 K": [2.6, 2.6, 2.6, 3.1], "900 K": [3.1, 3.1, 3.1, 3.5]}, "seebeck_mass_in_electron_masses": {"300 K": [2.6, 2.6, 2.7, 3.1], "600 K": [2.7, 2.7, 2.8, 2.7], "900 K": [2.6, 2.6, 2.5, 2.4]}, "highest_power_factor_over_relaxation_time_1e10_W_per_m_K2_s": {"300 K": 8.9, "600 K": 18, "900 K": 23}, "doping_at_that_power_factor_per_cm3": {"300 K": 4e+20, "600 K": 7e+20, "900 K": 9e+20}, "seebeck_coefficient_at_that_power_factor_microvolt_per_K": {"300 K": 129, "600 K": 169, "900 K": 181}, "gap_of_these_bands_eV": 2.81}, "structure": {"cell": {"a": 10.523, "b": 10.64, "c": 5.728}, "sites": [["Pb", "4a", 0, 0.1182, 0], ["Pb", "8b", 0.2469, 0.1146, 0.4993], ["Se", "4a", 0, 0.3721, 0.5542], ["O", "4a", 0, 0.2198, 0.4664], ["O", "8b", 0.1284, 0.4308, 0.4063], ["O", "8b", 0.134, 0.0026, 0.2364]], "relaxed_in": "r²SCAN+rVV10", "starting_structure": "a measured one from the Crystallography Open Database"}, "ground_state": {"method": "r²SCAN+rVV10", "program": "dft", "energy_above_hull_meV_per_atom": 0, "magnetic_order": "none"}, "notes_on_the_results": {"notes": ["The bands have a gap of 2.81 eV, against a gap of 3.04 eV without spin–orbit coupling.", "Within 0.3 eV of their top, the valence bands have maxima at Γ (one valley)."]}, "run_times": {"this_property": ["r²SCAN single point, 2 runs (18 atoms): 18 s (36 k-points) and 44 s (128 k-points) on 4 vCPUs (AMD EPYC).", "r²SCAN single point with band energies (18 atoms, 36 k-points, bands at 53 k-points): 13 s on 16 vCPUs (AMD EPYC).", "r²SCAN single point with band energies, 2 runs (18 atoms, 36 k-points): 28 s (bands at 11 k-points) and 31 s (bands at 15 k-points) on 4 vCPUs (AMD EPYC).", "r²SCAN+SOC single point with band energies, 3 runs (18 atoms, 36 k-points): from 27 s (bands at 33 k-points) to 80 s (bands at 129 k-points) on 16 vCPUs (AMD EPYC), summing to 2.3 min.", "BoltzTraP2, band interpolation and Boltzmann transport (18 atoms, 24 bands, 163 irreducible k-points): 6 s on 4 vCPUs (AMD EPYC).", "BoltzTraP2, band interpolation and search for valleys (18 atoms, 24 bands, 163 irreducible k-points): 2 s on 4 vCPUs (AMD EPYC).", "Together these used 49 vCPU-minutes."]}}